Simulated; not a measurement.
{"formula": "CdSO4", "space_group": "Cmcm", "property": "band gap", "method": {"name": "HSE06, without phonons or spin–orbit coupling, but for the values that name the coupling", "program": "dft"}, "notes": ["Coordinates of k are in the reciprocal axes of the conventional cell."], "structure": {"cell": {"a": 5.346, "b": 8.223, "c": 7.178}, "sites": [["Cd", "4a", 0, 0, 0], ["S", "4c", 0, 0.36, 0.25], ["O", "8f", 0, 0.2644, 0.0783], ["O", "8g", 0.2274, 0.4673, 0.25]], "relaxed_in": "r²SCAN", "starting_structure": "a calculated one from the Materials Project"}, "values": {"band_gap_eV": 5.03, "gap_type": "indirect", "valence_top_at": "zone-boundary point k = (0, 1, 0)", "conduction_bottom_at": "Γ", "least_direct_gap_eV": 5.42, "least_direct_gap_at": "Γ", "band_gap_with_spin_orbit_eV": 5.03}, "ground_state": {"method": "r²SCAN", "program": "dft", "energy_above_hull_meV_per_atom": 0, "band_gap_eV": 3.8, "magnetic_order": "none"}, "notes_on_the_results": {"notes": ["Spin–orbit coupling doesn't change the gap in r²SCAN on this structure, and so is taken not to change HSE06's."], "on_the_method": {"known_error": "In our tests on crystals other than halides to which it gave 4 to 6 eV, HSE06 missed 14 measured band gaps by 0.4 eV on average, nearly always too narrow, and 28 edges of absorption by as much, either way."}}, "run_times": {"this_property": ["HSE06 single point with band energies (12 atoms, 45 k-points, bands at 5 k-points): 16 s on 16 vCPUs (AMD EPYC).", "r²SCAN+SOC single point with band energies (12 atoms, 60 k-points, with a search for the band edges over many further k-points): 19 s on 16 vCPUs (AMD EPYC).", "Together these used 9.3 vCPU-minutes.", "Of these, the runs added for a study of the band edges with spin–orbit coupling (methods run: r²SCAN+SOC) used 5.1 vCPU-minutes.", "A calculation may also rest on runs that weren't added for it."]}}